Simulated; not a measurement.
{"formula": "LaMgIn2", "space_group": "Fm-3m", "property": "relaxed structure and formation energy", "method": {"name": "r²SCAN", "program": "dft", "known_error": "On alloys and other crystals with few anions or none in our tests, it missed measured formation enthalpies by 0.05 eV per atom and volumes by 1.5% on average. Its competing phases and elements may have used any of our builds. Put on one zero, their energies agreed within 0.13 meV per atom in nine of ten, but about one magnetic run in fifty ended in another state."}, "notes": ["A learned potential took the relaxation's first steps, and DFT finished it. No distortion of lower symmetry was looked for, except any that an order of spins or orbitals brings, so the crystal may be unstable against one.", "The hull is built from a list of measured and predicted phases of these elements, in the same method. Most of those were relaxed by a learned potential and then loosely by DFT, which in a few left the potential's cell as it was.", "The states at the Fermi level are averaged over about 0.1 eV.", "The formation energy is relative to double hcp La, hcp Mg and tetragonal In."], "values": {"formation_energy_eV_per_atom": -0.447, "energy_above_hull_meV_per_atom": 91, "cohesive_energy_eV_per_atom": 3.06, "band_gap_eV": 0.0, "states_at_fermi_level_per_eV_per_atom": 0.5, "unenhanced_sommerfeld_coefficient_mJ_per_K2_per_mol_of_atoms": 1.17, "density_g_per_cm3": 6.08, "volume_Å3_per_atom": 26.84, "magnetic_order": "none", "dimensions_of_bonding": 3, "is_polar": false, "nearest_neighbours_Å": {"La–In": 3.27, "Mg–In": 3.27}, "neighbours": {"La": "8 In at 3.27 Å and 6 Mg at 3.77 Å", "Mg": "8 In at 3.27 Å and 6 La at 3.77 Å", "In": "4 La at 3.27 Å and 4 Mg at 3.27 Å"}, "shortest_distances_of_other_pairs_Å": {"In–In": 3.77}, "lowest_mixture_of_other_formulas": [{"formula": "LaMg2In2", "space_group": "I4/mmm", "share_of_atoms": 0.625, "formation_energy_eV_per_atom": -0.46, "structure_is_from": "OQMD"}, {"formula": "LaIn2", "space_group": "Imma", "share_of_atoms": 0.375, "formation_energy_eV_per_atom": -0.67, "structure_is_from": "the Materials Project"}], "energy_above_that_mixture_meV_per_atom": 91}, "structure": {"cell": {"a": 7.545}, "sites": [["La", "4a", 0, 0, 0], ["Mg", "4b", 0.5, 0.5, 0.5], ["In", "8c", 0.25, 0.25, 0.25]], "relaxed_in": "r²SCAN", "before_relaxation": {"source": "a calculated one from the Alexandria database", "space_group": "Fm-3m", "cell": {"a": 7.558}, "sites": [["La", "4a", 0, 0, 0], ["Mg", "4b", 0.5, 0.5, 0.5], ["In", "8c", 0.25, 0.25, 0.25]]}}, "notes_on_the_results": {"notes": ["Another structure of this formula, one from Alexandria in space group P4/mmm, lies 55 meV per atom below the crystal. That structure has a formation energy of −0.503 eV per atom and 26.8 Å³ per atom, and is listed with 4 atoms in its primitive cell. On its own mesh of k-points, that structure's gap is zero in r²SCAN.", "No lower state came from starting with parallel or opposed spins."]}, "run_times": {"relaxation_and_ground_state": ["The learned potential PET-MAD, first guess at the structure, which DFT may not use (4 atoms): 7 s on 4 vCPUs (AMD EPYC).", "r²SCAN single point, 8 runs: from 3 s (4 atoms, 7×7×7 k-mesh, light settings) to 11 s (8 atoms, 256 k-points, spin-polarised, light settings) on 4 vCPUs (Intel Xeon), summing to 46 s.", "r²SCAN relaxation, 2 runs (4 atoms, 4 steps): 5 s (7×7×7 k-mesh) and 10 s (2,000 k-points) on 4 vCPUs (Intel Xeon).", "r²SCAN single point with band energies (4 atoms, 432 k-points, bands at 72 k-points): 5 s on 4 vCPUs (Intel Xeon).", "Together these used 4.9 vCPU-minutes."]}}